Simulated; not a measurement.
{"formula": "Pd2PtZn6", "space_group": "C2/c", "property": "plasma frequency and Fermi velocity", "method": {"name": "r²SCAN", "program": "The DFT code and BoltzTraP2 26.3.1", "known_error": "In our tests on 28 metals, its plasma frequencies missed the measured ones by 13% in the median and were mostly too high, most of all in the magnets Fe and FeSn, at 1.7 and 2.6 times the measured."}, "notes": ["BoltzTraP2 interpolated the bands from 4957 irreducible k-points. The sums over the Fermi surface are at 300 K, without spin–orbit coupling. The plasma frequency is Drude's, unscreened. All electrons are taken to have one mean free path λ, which isn't calculated. Correlations that make electrons heavier are left out."], "structure": {"cell": {"a": 12.391, "b": 8.927, "c": 4.623, "beta": 98.98}, "sites": [["Pd", "8f", 0.1682, 0.124, 0.0815], ["Pt", "4e", 0, 0.3724, 0.25], ["Zn", "8f", 0.0565, 0.1239, 0.5254], ["Zn", "8f", 0.1105, 0.375, 0.8067], ["Zn", "8f", 0.2219, 0.3742, 0.3596]], "relaxed_in": "r²SCAN", "starting_structure": "a calculated one from the Alexandria database"}, "values": {"plasma_frequency_eV": 5.47, "rms_fermi_velocity_1e5_m_per_s": 8.71, "resistivity_times_mean_free_path_1e-16_ohm_m2": 15.4, "lowest_plasma_frequency_eV": 4.07, "highest_plasma_frequency_eV": 6.24, "resistivity_times_mean_free_path_along_best_axis_1e-16_ohm_m2": 12.3, "resistivity_times_mean_free_path_along_worst_axis_1e-16_ohm_m2": 24.7}, "ground_state": {"method": "r²SCAN", "program": "dft", "energy_above_hull_meV_per_atom": 13, "magnetic_order": "none"}, "notes_on_the_results": {"notes": ["The plasma frequency is 6.24 eV at 11° from c, 5.85 at 11° from the normal to the bc plane and 4.07 along b, with a root mean square of 5.47. On their own k-mesh, these sums have 0.21 states per eV and atom at the Fermi level.", "The resistivity times λ is 12.3 × 10⁻¹⁶ Ω m² at 14° from c, 13.6 at 14° from the normal to the bc plane and 24.7 along b, with a harmonic mean of 15.4."]}, "run_times": {"this_property": ["r²SCAN single point with band energies, 14 runs (18 atoms, 175 k-points): from 29 s (bands at 257 k-points) to 2.0 min (bands at 991 k-points) on 16 vCPUs, summing to 15 min.", "BoltzTraP2, band interpolation and Boltzmann transport, 4 runs (18 atoms, 7 bands): from 7 s (88 irreducible k-points) to 26 s (1,891 irreducible k-points) on 4 vCPUs, summing to 53 s.", "BoltzTraP2, band interpolation and Boltzmann transport (18 atoms, 7 bands, 4,957 irreducible k-points): 68 s on 32 vCPUs (AMD EPYC).", "Together these used 4.7 vCPU-hours."]}}